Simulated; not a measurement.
{"material": "amorphous Al₅₉Ta₂₇Si₁₄ oxide", "family": "silicate, aluminate and oxynitride glasses", "design": {"Al": 59, "Mg": 0, "Sr": 0, "La": 0, "Y": 0, "Sc": 0, "Ta": 27, "Ti": 0, "nitrogen": 0}, "nominal_atomic_percent": {"Al": 20.77, "Ta": 9.51, "Si": 4.93, "O": 64.79}, "method": "A learned potential (a NEP fitted to r²SCAN) cooled 16 melts of about 401 atoms from 3313 K at 7 K/ps in LAMMPS. Anions were kept from pairing in the melts, and any percentage of N in the name is of the anions. The densities and neighbours are the potential's, at 300 K, over the 16 that stayed amorphous. The mean coordination counts the anions around a cation, which lie within 2.4 Å of Al, 2.1 Å of Si and 2.6 Å of Ta. The neighbours are counted in the same way. The rest are means over small cells, which the potential quenched faster. r²SCAN in the DFT code relaxed the atoms without spin, in a cell whose volume the potential had set, and HSE06 was run on the result. A gap lies between a cell's highest filled and lowest empty levels at Γ, so tail and defect states count. The formation energy is from the elements' crystals and O₂ and N₂ molecules, with no correction. The quench is many orders of magnitude faster than any real melt's, and the glass has no hydrogen or pores, so a deposited film may be denser or lighter. This composition may crystallise or unmix when it is really melted.", "check_against_measurements": {"summary": "This method's density was compared with 56 measurements on bulk silicate, aluminate and oxynitride glasses, of which 23 were new after the potential's last refit. It was 4% low on average and 11% low at worst, in the only glass with Ta, and a change between two glasses was off by 3.7% (root mean square). Only one glass had Ti, and every one with nitrogen also had Mg, Sr, Sc, Y or La. The number density is the same quantity over the known mean mass, so it has the same errors. No deposited film was compared, and nor was any gap, formation energy or coordination number.", "properties": {"density": {"bar": "met", "least_change_taken_as_resolved": "8%"}, "number density": {"bar": "met", "least_change_taken_as_resolved": "8%"}}}, "density_g_per_cm3": {"mean": 4.344, "standard_error": 0.025}, "atoms_per_nm3": {"mean": 75.718, "standard_error": 0.412}, "mean_coordination": {"mean": 4.63, "standard_error": 0.015}, "formation_energy_ev_per_atom": {"mean": -3.033, "standard_error": 0.003}, "r2scan_gap_ev": {"mean": 3.7, "standard_error": 0.15}, "hse06_gap_ev": {"mean": 4.863, "standard_error": 0.15}, "each_glass_density_g_per_cm3": [4.292, 4.153, 4.374, 4.232, 4.352, 4.359, 4.503, 4.237, 4.275, 4.424, 4.237, 4.372, 4.468, 4.327, 4.459, 4.437], "neighbours": {"Al": {"O": {"number": 4.421, "distance_angstrom": 1.818}}, "Si": {"O": {"number": 4.016, "distance_angstrom": 1.635}}, "Ta": {"O": {"number": 5.408, "distance_angstrom": 1.984}}}, "small_cells": {"asked": 6, "relaxed": 6, "with_hse06": 6, "whose_relaxation_ended_early": 0, "with_crystalline_order": 0}, "run_times": ["a learned potential's quench at 7 K/ps in LAMMPS, 4 melts to a run, 4 runs (398 to 403 atoms): 3,680 to 4,020 s each on 4 vCPUs (AMD EPYC).", "a learned potential's quench of 6 small cells in LAMMPS (80 atoms): 277 s on 4 vCPUs (AMD EPYC).", "r²SCAN relaxation, 6 runs (79 to 80 atoms): 19 to 52 s each on 16 vCPUs (AMD EPYC).", "r²SCAN single point, 6 runs (79 to 80 atoms): 6 to 10 s each on 16 vCPUs (AMD EPYC, Intel Xeon).", "HSE06 single point, 6 runs (79 to 80 atoms): 12 to 23 s each on 16 vCPUs (AMD EPYC, Intel Xeon)."]}